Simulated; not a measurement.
{"formula": "UNi2In", "space_group": "Fm-3m", "property": "relaxed structure and formation energy", "method": {"name": "r²SCAN", "program": "dft", "known_error": "On compounds of Pa to Cm in our tests, with or without rVV10, it missed over 50 measured formation enthalpies by 0.07 to 0.08 eV per atom and 147 volumes by 2.2% on average."}, "notes": ["A learned potential took the relaxation's first steps, and DFT finished it. No distortion of lower symmetry was looked for, except any that an order of spins or orbitals brings, so the crystal may be unstable against one.", "The values with spin–orbit coupling rest on a further run, with no atom moved and the spins started along c. All the others leave it out. With Pa to Cm we haven't tested the coupling's effect on the formation energy, which can differ much between functionals.", "The hull is built from a list of measured and predicted phases of these elements, in the same method. Most of those were relaxed by a learned potential and then loosely by DFT, which in a few left the potential's cell as it was.", "In our tests the cohesive energies of 22 transition metals missed by 0.4 eV per atom on average, and a compound carries its elements' errors in proportion.", "In our tests the cohesive energies of Th to Cm missed by up to 1 eV per atom.", "The states at the Fermi level are averaged over about 0.1 eV.", "Our list of phases has no other structure of this formula, so none was compared.", "A partly filled 5f shell has several states in r²SCAN, and a calculation can end in one that is up to 0.1 eV per atom above the lowest, with another gap and another ranking of the magnetic orders. In our tests, r²SCAN's volumes for metals with moments on uranium ran from 4% too small to 7% too large.", "The moments on uranium are the spins alone, without the orbital moment, which opposes the spin and is usually as large or larger. The real moments on uranium, and their order, may be quite different, and in many such metals they vanish.", "Uranium has no stable isotope, so this crystal is radioactive.", "DFT can miss strong correlation in the 5f bands of uranium, so the real states at the Fermi level may be quite different.", "r²SCAN can give a metal moments that are too large, or that the real one lacks, and can choose the wrong order."], "caution": "Some of these results are doubtful; see the notes after them.", "values": {"formation_energy_eV_per_atom": -0.167, "energy_above_hull_meV_per_atom": 103, "cohesive_energy_eV_per_atom": 4.46, "band_gap_eV": 0.0, "states_at_fermi_level_per_eV_per_atom": 1.21, "unenhanced_sommerfeld_coefficient_mJ_per_K2_per_mol_of_atoms": 2.84, "density_g_per_cm3": 11.42, "volume_Å3_per_atom": 17.1, "magnetic_order": "antiferromagnetic", "kind_of_order_is_decided_in_this_method": true, "net_moment_μB_per_formula_unit": 0.0, "formation_energy_with_spin_orbit_eV_per_atom": -0.2, "band_gap_with_spin_orbit_eV": 0.0, "states_at_fermi_level_with_spin_orbit_per_eV_per_atom": 1.11, "dimensions_of_bonding": 3, "is_polar": false, "nearest_neighbours_Å": {"Ni–In": 2.81, "U–Ni": 2.81}, "neighbours": {"U": "8 Ni at 2.81 Å and 6 In at 3.25 Å", "Ni": "4 In at 2.81 Å, 4 U at 2.81 Å and 6 Ni at 3.25 Å", "In": "8 Ni at 2.81 Å and 6 U at 3.25 Å"}, "lowest_mixture_of_other_formulas": [{"formula": "UNi4", "space_group": "C2/m", "share_of_atoms": 0.556, "formation_energy_eV_per_atom": -0.24, "structure_is_by_analogy": true}, {"formula": "UIn3", "space_group": "Pm-3m", "share_of_atoms": 0.333, "formation_energy_eV_per_atom": -0.309, "structure_is_from": "the Materials Project"}, {"formula": "UNi", "space_group": "Fd-3m", "share_of_atoms": 0.111, "formation_energy_eV_per_atom": -0.295, "structure_is_from": "Alexandria"}], "energy_above_that_mixture_meV_per_atom": 103}, "measured": ["Measured: Sommerfeld coefficient 11.2 mJ/(K²·mol of atoms) (MnCu2Al type, low-temperature C/T, lowest T or extrapolated to 0 K).", "Measured: band gap 0 eV (MnCu2Al type, a metal, no gap)."], "structure": {"cell": {"a": 6.492}, "sites": [["U", "4a", 0, 0, 0], ["Ni", "8c", 0.25, 0.25, 0.25], ["In", "4b", 0.5, 0.5, 0.5]], "relaxed_in": "r²SCAN", "before_relaxation": {"source": "a calculated one from the Materials Project", "space_group": "Fm-3m", "cell": {"a": 6.481}, "sites": [["U", "4a", 0, 0, 0], ["Ni", "8c", 0.25, 0.25, 0.25], ["In", "4b", 0.5, 0.5, 0.5]]}}, "notes_on_the_results": {"notes": ["The formation energy is relative to α-U, ferromagnetic fcc Ni and tetragonal In.", "The relaxed crystal is itself among the listed phases, one from the Materials Project, and the Materials Project or the COD lists a sample in its space group.", "In its magnetic order, a distortion strains the crystal by up to 1.0%, which is averaged out in the structure that is given."]}, "run_times": {"relaxation_and_ground_state": ["r²SCAN single point, 9 runs: from 5 s (4 atoms, 9×9×9 k-mesh, light settings) to 2.7 min (8 atoms, 640 k-points, spin-polarised) on 4 vCPUs (AMD EPYC), summing to 8.6 min.", "r²SCAN single point (16 atoms, 216 k-points, spin-polarised, light settings): 74 s on 16 vCPUs (AMD EPYC).", "r²SCAN relaxation (4 atoms, 8×8×8 k-mesh, spin-polarised, 5 steps): 45 s on 4 vCPUs (AMD EPYC).", "r²SCAN relaxation, 4 runs (spin-polarised): from 38 s (8 atoms, 256 k-points, 5 steps) to 2.0 min (16 atoms, 147 k-points, 5 steps) on 16 vCPUs (AMD EPYC), summing to 5.2 min.", "r²SCAN single point with band energies (8 atoms, 640 k-points, bands at 157 k-points, spin-polarised): 31 s on 16 vCPUs (AMD EPYC).", "r²SCAN single point with density of states (8 atoms, 245 k-points, 1,960-point k-mesh for the density of states, spin-polarised): 25 s on 16 vCPUs (AMD EPYC).", "r²SCAN+SOC single point with density of states (8 atoms, 245 k-points, 1,960-point k-mesh for the density of states): 3.0 min on 16 vCPUs (AMD EPYC).", "Together these used 3.4 vCPU-hours."]}}